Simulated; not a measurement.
{"formula": "GaVO4", "space_group": "I-4", "property": "Raman spectrum", "method": {"name": "harmonic modes at Γ, from force constants, Born charges and Raman tensors by perturbation theory in r²SCAN, with Placzek's formula for a powder's areas at 532 nm and 300 K, off resonance", "program": "The DFT code, with our own scripts for the modes, their symmetries and their areas", "known_error": "In our tests on 40 insulators, half of 110 measured Raman lines were met within 1.4%, and nine in ten within 7%; the line of largest area was the one that is measured strongest in 8 of 10 crystals (whose spectra we took from memory), and no efficiency was set against a measured one."}, "notes": ["Strongest means of largest area. Widths aren't calculated, and a narrow line may stand taller.", "Only a few kinds of bond are examined in naming a mode's motion, so it may also stretch others.", "Stability away from Γ wasn't calculated.", "The remaining notes are on the crystal's structure and ground state.", "In our tests on thirteen oxides of pentavalent V, the gap in r²SCAN was from 13% narrower than the measured one to 30% wider, and more often wider."], "caution": "Some of these results are doubtful; see the notes after them.", "values": {"lines_allowed_by_symmetry": 11, "strongest_line_cm-1": 279, "strongest_line_percent_of_area": 30, "strongest_line_efficiency_1e-9_per_cm_per_sr": 98, "total_efficiency_1e-9_per_cm_per_sr": 330, "lines": [{"frequency_cm-1": 85, "symmetry": "E", "area_percent_of_strongest": 5, "kinetic_energy_and_motion": "O 94%"}, {"frequency_cm-1": 243, "symmetry": "B", "area_percent_of_strongest": 7, "kinetic_energy_and_motion": "O 54%, Ga 40%"}, {"frequency_cm-1": 274, "symmetry": "E", "area_percent_of_strongest": 4, "kinetic_energy_and_motion": "O 45%, Ga 38%, V 18%"}, {"frequency_cm-1": 279, "symmetry": "A", "area_percent_of_strongest": 100, "kinetic_energy_and_motion": "O 100%"}, {"frequency_cm-1": 306, "symmetry": "A", "area_percent_of_strongest": 74, "kinetic_energy_and_motion": "O 100%"}, {"frequency_cm-1": 339, "symmetry": "B", "area_percent_of_strongest": 11, "kinetic_energy_and_motion": "O 83%, V 16%"}, {"frequency_cm-1": 488, "symmetry": "B", "area_percent_of_strongest": 8, "kinetic_energy_and_motion": "O 52%, V 27%, Ga 21%"}, {"frequency_cm-1": 496, "symmetry": "E", "area_percent_of_strongest": 8, "kinetic_energy_and_motion": "O 52%, V 28%, Ga 20%"}, {"frequency_cm-1": 852, "symmetry": "E", "area_percent_of_strongest": 17, "kinetic_energy_and_motion": "O 75%, V 25%; stretches V–O"}, {"frequency_cm-1": 857, "symmetry": "B", "area_percent_of_strongest": 8, "kinetic_energy_and_motion": "O 76%, V 24%; stretches V–O"}, {"frequency_cm-1": 989, "symmetry": "A", "area_percent_of_strongest": 96, "kinetic_energy_and_motion": "O 100%; stretches V–O and Ga–O"}], "optical_modes_by_where_symmetry_allows_them": {"Raman": "3A", "Raman and infrared": "4B + 4E"}, "mean_electronic_permittivity": 2.79}, "structure": {"cell": {"a": 5.391, "c": 8.034}, "sites": [["Ga", "2a", 0, 0, 0], ["V", "2c", 0, 0.5, 0.25], ["O", "8g", 0.0981, 0.2597, 0.1292]], "relaxed_in": "r²SCAN", "starting_structure": "a calculated one, made by putting other elements into a structure from the Materials Project or the Crystallography Open Database and relaxing it with the learned potential PET-OMat"}, "ground_state": {"method": "r²SCAN", "program": "dft", "energy_above_hull_meV_per_atom": 37, "magnetic_order": "none"}, "notes_on_the_results": {"notes": ["The line at 989 cm⁻¹ is 96% as strong as the strongest, so a small error could make them change places.", "In the vibration at 279 cm⁻¹, with the largest move of an atom taken as 0.1 Å, the first-order changes of length include +0.02 Å for V–O (1.70 Å long) and +0.03 Å for Ga–O (1.82 Å long).", "Polar modes are given at their transverse frequencies, with only the Raman area that is scattered within about 15 cm⁻¹ of those. Their longitudinal and oblique waves scatter at other frequencies, up to 1010 cm⁻¹, and are left out of the lines, the total and the shares.", "The remaining notes are on the crystal's structure and ground state.", "The crystal lies 37 meV per atom above another structure of this formula, one built by analogy with a form of InVO₄, in space group Cmcm."]}, "run_times": {"this_property": ["r²SCAN DFPT Γ-point phonons, permittivity and Born charges with their ground state (6 atoms, 75 k-points, further k-points of its own for the field's response): 31 s on 4 vCPUs (AMD EPYC).", "r²SCAN DFPT Raman tensors and χ⁽²⁾ with their ground state (6 atoms, 3×3×3 k-mesh, 4×4×4 k-mesh for the density and further k-points of its own for the field's response): 13 s on 16 vCPUs (AMD EPYC).", "Together these used 5.5 vCPU-minutes."]}}